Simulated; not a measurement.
{"material": "amorphous Ca₀.₆Hf₀.₄O₁.₄ on 4H-SiC", "family": "amorphous insulators on GaN and silicon carbide", "design": {"channel": "4H-SiC", "host": "Ca", "guest": "Hf", "share": 0.4, "nitrogen": 0}, "what": "one cell of amorphous Ca₀.₆Hf₀.₄O₁.₄", "formula": "Ca27Hf18O63", "method": "Quenched from the melt with the learned potential PET-MAD, which also gave the vibrations, and relaxed with its cell in r²SCAN (our DFT code). The gap with vibrations is from one snapshot, so its difference from the gap at rest is noisy. A gap is at Γ. It passes over one filled level for every 20 anions, and up to as many empty ones that are spread over fewer than ten atoms. The optical permittivity is from r²SCAN in VASP.", "check_against_measurements": {"summary": "Barriers for holes were compared with 18 photoemission values from three groups, mostly of simple oxides on GaN. A change of insulator within one group's values was 0.63 eV off, against 1.03 eV for predicting no change, but among the metal oxides alone it was hardly better than predicting no change. Barriers for electrons failed the same check (1.6 eV off, no better than no change), and oxynitrides, the interface's own dipole and the other properties are unchecked.", "properties": {"barrier for holes": {"bar": "missed, with an error in a change of 0.63 eV, where 0.5 was allowed and predicting no change gives 1.03", "least_change_taken_as_resolved": "0.65 eV"}}, "failed": {"barrier for electrons": "an error in a change of 1.63 eV, against a bar of 0.50 and 1.60 for predicting no change"}}, "known_limit": "Against 12 measured cases on GaN and SiC, ten of this method's conduction edges were within about 0.8 eV, as often high as low. MgO's was about 3 eV too low, and that of an oxide of Al and Ti 1.5 eV too high. So a change in the barrier for electrons between insulators was no better than predicting none.", "caveats": ["By our own rule, a cell is partly crystallised if its cations' strongest Bragg peak is over half a perfect crystal's. Glassy ones have 0.15 to 0.4 of it, and some lie between.", "The hybrid's gaps of these glasses can miss those of real films by about 2 eV either way. Silica's is 9.9 eV against a measured 8.9 (Afanas'ev and Stesmans, 2000), and MgO's barriers on GaN are 2.3 eV for holes and 0.1 for electrons, against a measured 1.2 and 2.8 (Supardan and colleagues, 2019)."], "quench_ps": 13.8, "partly_crystallised": false, "density_g_cm3": 5.412, "optical_permittivity_zz": 3.411, "gap_ev": {"r2scan": 4.069, "hse06": 5.067, "dielectric_dependent_pbe0": 6.189, "dielectric_dependent_pbe0_with_vibrations": 5.948}, "cations": {"Ca": {"anions_around": 5.778, "median_bond_angstrom": 2.367}, "Hf": {"anions_around": 5.556, "median_bond_angstrom": 2.084}}, "largest_force_left_ev_angstrom": 0.021, "structure_from_learned_potential": {"lattice_angstrom": [[11.868, 0.0, 0.0], [0.0, 11.868, 0.0], [0.0, 0.0, 11.868]], "sites_fractional": [["Hf", 0.2011, 0.4479, 0.0358], ["Ca", 0.8081, 0.0386, 0.1136], ["Hf", 0.292, 0.8943, 0.2192], ["O", 0.9525, 0.6786, 0.0762], ["Ca", 0.643, 0.1592, 0.4266], ["O", 0.0999, 0.1157, 0.5035], ["Ca", 0.0976, 0.9727, 0.9985], ["Hf", 0.5458, 0.2417, 0.9988], ["O", 0.0238, 0.291, 0.9027], ["O", 0.6257, 0.3576, 0.8883], ["O", 0.0597, 0.5283, 0.9403], ["Ca", 0.3045, 0.4413, 0.5878], ["O", 0.9166, 0.0097, 0.7039], ["O", 0.2414, 0.6001, 0.4927], ["O", 0.6122, 0.6847, 0.1434], ["O", 0.7364, 0.5233, 0.4517], ["Hf", 0.8241, 0.9245, 0.3818], ["O", 0.0548, 0.5732, 0.364], ["Ca", 0.3697, 0.0071, 0.9323], ["Ca", 0.7281, 0.3237, 0.1812], ["Ca", 0.5324, 0.0501, 0.2089], ["Ca", 0.1114, 0.9325, 0.4459], ["O", 0.9588, 0.0946, 0.0017], ["O", 0.8228, 0.7496, 0.3588], ["Hf", 0.982, 0.248, 0.0738], ["O", 0.8067, 0.512, 0.1773], ["O", 0.8866, 0.6384, 0.5815], ["Ca", 0.5868, 0.8056, 0.0043], ["Ca", 0.5818, 0.0281, 0.7537], ["O", 0.3513, 0.7862, 0.3395], ["O", 0.2404, 0.0047, 0.3307], ["O", 0.227, 0.4325, 0.8529], ["O", 0.0176, 0.8258, 0.897], ["O", 0.0728, 0.7832, 0.5535], ["O", 0.679, 0.4201, 0.6586], ["Hf", 0.8183, 0.1113, 0.6276], ["O", 0.4225, 0.3811, 0.7355], ["Ca", 0.8895, 0.492, 0.3396], ["O", 0.0734, 0.4754, 0.6252], ["Ca", 0.9822, 0.1473, 0.3399], ["Ca", 0.8699, 0.4364, 0.6003], ["O", 0.7891, 0.6026, 0.9571], ["O", 0.8321, 0.09, 0.4572], ["O", 0.8446, 0.3503, 0.0253], ["O", 0.4991, 0.0306, 0.4027], ["Hf", 0.279, 0.1767, 0.139], ["Ca", 0.3198, 0.1416, 0.4297], ["O", 0.3722, 0.216, 0.2683], ["O", 0.8963, 0.4608, 0.7859], ["O", 0.7927, 0.7684, 0.7968], ["O", 0.2853, 0.2964, 0.0206], ["Ca", 0.1294, 0.3815, 0.3064], ["Hf", 0.5053, 0.7345, 0.2633], ["O", 0.7039, 0.9796, 0.2831], ["O", 0.5463, 0.3707, 0.1055], ["O", 0.8744, 0.2029, 0.1979], ["O", 0.1851, 0.7869, 0.1604], ["O", 0.5835, 0.7614, 0.4125], ["O", 0.2562, 0.0109, 0.0945], ["O", 0.9189, 0.2481, 0.6493], ["Hf", 0.5183, 0.7478, 0.7438], ["Ca", 0.4379, 0.4043, 0.2634], ["O", 0.4866, 0.8771, 0.6238], ["O", 0.4604, 0.4865, 0.4838], ["Ca", 0.2932, 0.2529, 0.8289], ["Ca", 0.1291, 0.7011, 0.9995], ["Ca", 0.795, 0.7066, 0.1836], ["O", 0.1151, 0.2085, 0.1859], ["O", 0.0409, 0.4161, 0.1254], ["O", 0.4855, 0.1734, 0.8374], ["O", 0.4347, 0.129, 0.0622], ["O", 0.2238, 0.3154, 0.4698], ["O", 0.7576, 0.8636, 0.5318], ["Ca", 0.4109, 0.6742, 0.5058], ["Hf", 0.5689, 0.3026, 0.7314], ["Ca", 0.3832, 0.5402, 0.849], ["Hf", 0.08, 0.6194, 0.5214], ["O", 0.6287, 0.6783, 0.6319], ["O", 0.4594, 0.8742, 0.156], ["O", 0.5048, 0.8859, 0.8557], ["Hf", 0.0814, 0.2714, 0.5521], ["O", 0.1448, 0.2764, 0.7096], ["O", 0.9705, 0.9576, 0.318], ["O", 0.2833, 0.588, 0.0102], ["O", 0.7731, 0.8586, 0.0438], ["O", 0.6291, 0.3315, 0.35], ["Ca", 0.624, 0.5287, 0.0266], ["Ca", 0.0448, 0.1286, 0.7961], ["Ca", 0.9329, 0.8228, 0.6828], ["Hf", 0.5792, 0.9181, 0.4981], ["O", 0.2581, 0.4511, 0.1991], ["O", 0.9768, 0.3376, 0.4292], ["O", 0.6534, 0.0447, 0.5823], ["O", 0.5562, 0.6456, 0.8783], ["O", 0.4344, 0.5926, 0.2758], ["O", 0.5553, 0.2644, 0.5621], ["Ca", 0.7374, 0.5841, 0.7736], ["Ca", 0.8167, 0.3023, 0.8468], ["O", 0.3872, 0.6624, 0.7038], ["O", 0.2068, 0.0686, 0.8684], ["Ca", 0.2411, 0.6287, 0.2796], ["Hf", 0.9129, 0.5106, 0.0384], ["Hf", 0.8673, 0.7655, 0.9435], ["Hf", 0.0659, 0.42, 0.7976], ["Hf", 0.7466, 0.6888, 0.5029], ["Hf", 0.6048, 0.4172, 0.4946], ["O", 0.7093, 0.1759, 0.7489], ["O", 0.6605, 0.1553, 0.0777]]}, "structure_after_r2scan": {"lattice_angstrom": [[11.446, 0.315, 0.23], [0.315, 11.901, -0.061], [0.23, -0.061, 11.96]], "sites_fractional": [["Hf", 0.2171, 0.443, 0.0357], ["Ca", 0.8032, 0.0502, 0.1075], ["Hf", 0.2787, 0.8945, 0.193], ["O", 0.9476, 0.6871, 0.0728], ["Ca", 0.6667, 0.1564, 0.3985], ["O", 0.1266, 0.1082, 0.4941], ["Ca", 0.0956, 0.9734, 0.9592], ["Hf", 0.5109, 0.2511, 0.0157], ["O", 0.0247, 0.2963, 0.9001], ["O", 0.5853, 0.3663, 0.8941], ["O", 0.0676, 0.5293, 0.942], ["Ca", 0.2926, 0.4427, 0.5878], ["O", 0.8902, 0.0159, 0.7121], ["O", 0.2354, 0.6058, 0.4881], ["O", 0.5997, 0.6879, 0.1509], ["O", 0.7404, 0.5182, 0.4681], ["Hf", 0.8444, 0.9152, 0.3835], ["O", 0.0433, 0.5625, 0.3705], ["Ca", 0.3765, 0.019, 0.9089], ["Ca", 0.7144, 0.3302, 0.1786], ["Ca", 0.5349, 0.042, 0.2126], ["Ca", 0.1537, 0.9181, 0.4441], ["O", 0.9552, 0.1037, 0.9939], ["O", 0.8329, 0.7411, 0.3605], ["Hf", 0.9795, 0.2536, 0.0704], ["O", 0.8009, 0.5257, 0.1795], ["O", 0.8795, 0.6435, 0.5942], ["Ca", 0.5718, 0.7974, 0.0024], ["Ca", 0.6815, 0.9821, 0.8104], ["O", 0.3196, 0.8113, 0.34], ["O", 0.2551, 0.0393, 0.2855], ["O", 0.24, 0.4185, 0.8511], ["O", 0.015, 0.8183, 0.8829], ["O", 0.0591, 0.791, 0.5395], ["O", 0.6758, 0.4222, 0.6818], ["Hf", 0.7973, 0.126, 0.6271], ["O", 0.4225, 0.3431, 0.6969], ["Ca", 0.8813, 0.4773, 0.3344], ["O", 0.078, 0.4872, 0.6298], ["Ca", 0.9961, 0.1367, 0.3302], ["Ca", 0.8727, 0.4396, 0.6074], ["O", 0.7813, 0.615, 0.9566], ["O", 0.8333, 0.0765, 0.4618], ["O", 0.8361, 0.3626, 0.0277], ["O", 0.5135, 0.0367, 0.4179], ["Hf", 0.2832, 0.1562, 0.1504], ["Ca", 0.3295, 0.1444, 0.4227], ["O", 0.3886, 0.2183, 0.2623], ["O", 0.8972, 0.4708, 0.7909], ["O", 0.7746, 0.7942, 0.8021], ["O", 0.3163, 0.2883, 0.0276], ["Ca", 0.1315, 0.3813, 0.3025], ["Hf", 0.492, 0.7438, 0.2758], ["O", 0.7317, 0.9754, 0.2755], ["O", 0.5356, 0.3851, 0.1166], ["O", 0.8722, 0.2067, 0.1997], ["O", 0.1877, 0.7721, 0.1459], ["O", 0.5812, 0.7681, 0.415], ["O", 0.2412, 0.0031, 0.0675], ["O", 0.918, 0.2464, 0.6428], ["Hf", 0.4951, 0.7498, 0.7422], ["Ca", 0.4374, 0.4123, 0.285], ["O", 0.4466, 0.8568, 0.6098], ["O", 0.4644, 0.4757, 0.4937], ["Ca", 0.2924, 0.2412, 0.8115], ["Ca", 0.1375, 0.6964, 0.9867], ["Ca", 0.7854, 0.718, 0.1879], ["O", 0.1148, 0.2156, 0.1782], ["O", 0.039, 0.4185, 0.1231], ["O", 0.4832, 0.1743, 0.8538], ["O", 0.4361, 0.1012, 0.0661], ["O", 0.2286, 0.3167, 0.4617], ["O", 0.7572, 0.8624, 0.5302], ["Ca", 0.4088, 0.6695, 0.511], ["Hf", 0.5745, 0.2799, 0.7439], ["Ca", 0.4072, 0.5133, 0.8354], ["Hf", 0.0671, 0.6237, 0.5211], ["O", 0.6217, 0.6896, 0.6335], ["O", 0.4521, 0.8721, 0.1567], ["O", 0.508, 0.8848, 0.8503], ["Hf", 0.0855, 0.2617, 0.5436], ["O", 0.1428, 0.2814, 0.6989], ["O", 0.0016, 0.9457, 0.3284], ["O", 0.3024, 0.5737, 0.9971], ["O", 0.7563, 0.8762, 0.0312], ["O", 0.6344, 0.3364, 0.3577], ["Ca", 0.6081, 0.534, 0.0301], ["Ca", 0.0294, 0.1395, 0.784], ["Ca", 0.9227, 0.8332, 0.6775], ["Hf", 0.5739, 0.9229, 0.5257], ["O", 0.2593, 0.4623, 0.1983], ["O", 0.9787, 0.3249, 0.4242], ["O", 0.6392, 0.0249, 0.6352], ["O", 0.5489, 0.6473, 0.8729], ["O", 0.4243, 0.6052, 0.3035], ["O", 0.6461, 0.2419, 0.5699], ["Ca", 0.7332, 0.6, 0.7725], ["Ca", 0.8068, 0.3237, 0.8525], ["O", 0.3746, 0.647, 0.7075], ["O", 0.2025, 0.0689, 0.8384], ["Ca", 0.2256, 0.6362, 0.2852], ["Hf", 0.9111, 0.5194, 0.0414], ["Hf", 0.8606, 0.77, 0.9416], ["Hf", 0.0717, 0.4249, 0.7988], ["Hf", 0.7432, 0.6906, 0.501], ["Hf", 0.6171, 0.4077, 0.5125], ["O", 0.7213, 0.1756, 0.7822], ["O", 0.6446, 0.169, 0.0941]]}, "run_times": ["r²SCAN and HSE06 on the channel's crystal in our DFT code (8 atoms): 8 s on 16 vCPUs (Intel Xeon).", "melt, quench and vibrations of the glass with PET-MAD, 6 runs (108 atoms): 1,564 to 2,542 s each on 4 vCPUs (AMD EPYC).", "r²SCAN relaxation of the glass in our DFT code, 6 runs (108 atoms): 190 to 633 s each on 16 vCPUs (AMD EPYC, Intel Xeon).", "levels of the glass in our DFT code, once with HSE06 and twice with dielectric-dependent PBE0, 6 runs (108 atoms): 453 to 905 s each on 16 vCPUs (AMD EPYC, Intel Xeon).", "melt and quench of the insulator on the channel with PET-MAD, 10 runs (276 atoms): 727 to 1,948 s each on 16 vCPUs (AMD EPYC, Intel Xeon).", "r²SCAN relaxation of the stack in our DFT code, 10 runs (372 atoms): 219 to 561 s each on 16 vCPUs (AMD EPYC, Intel Xeon)."]}